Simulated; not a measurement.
{"material": "amorphous Ge₂₆As₅Te₄₄Se₂₅", "family": "infrared chalcogenide glasses", "design": {"base": "Te", "second": "As", "second_percent": 5, "third": "Ge", "third_percent": 26, "fourth": "Se", "fourth_percent": 25}, "nominal_atomic_percent": {"As": 5.0, "Ge": 26.0, "Se": 25.0, "Te": 44.0}, "method": "One cell of this glass, which learned potentials quenched from the melt and DFT then relaxed. One cell's values scatter about the glass's. The melts were cooled under a load, which was chosen to bring six trial glasses near their measured densities. So fast a quench leaves more disorder than a real glass has, and the composition may really crystallise or unmix. The cells were relaxed in r²SCAN+rVV10 at one k-point, without spin, first by VASP and then more tightly by our DFT code, which moved this cell's atoms by up to 0.13 Å. The density, the neighbours, the spectrum and HSE06's levels are our DFT code's, of the cells as it left them. The moduli, the formation energy and any dielectric constant are VASP's, of the cells as VASP had left them. A cell counts as relaxed if no force is over 0.15 eV/Å. A learned potential proposes how the ions follow a strain or a field, and directions in which it slides are pinned. That can leave one cell's modulus a fifth too high. The moduli are Voigt's averages, an upper bound. Neighbours are counted within 0.4 Å of the sum of their covalent radii but not across four-membered rings, and their means are over the atoms. The mean bond length averages each kind of bond's median. The formation energy is from the elements' crystals and molecules, whose runs had their own cutoff and k-meshes, with no correction. The electrons' responses are plain r²SCAN's. The spectrum is our DFT code's, of independent electrons on a 2×2×2 mesh, with the empty bands raised by HSE06's shift. Tauc's line is fitted where α is 100,000 to 400,000 per cm. The index is at 1550 nm, from that spectrum alone. The index leaves out the defects' absorption, below the Tauc gap or under 0.25 eV in r²SCAN. From that cut up to the foot of the range of Tauc's fit, or to 0.2 eV above the cut if that is higher, ε₂ is capped by a curve of Tauc's form, (1 − cut/E)², which is scaled to meet the spectrum there, so that ε₂ falls to zero with no step. That shape is a choice. The cut, and the share of ε₂ that the cap keeps, are the whole glass's. A nearly gapless cell's index can be a fifth from the others'. In plain r²SCAN this cell's gap is 0.38 eV at Γ, but 0.25 eV on the spectrum's mesh, so a gap at Γ overstates its band gap.", "check_against_measurements": {"summary": "Against measurements on chalcogenide films and glasses, this method's mean error, and its root-mean-square error in a change, were: density 3% low and 4% (32 cases, and 1 with no value); Young's modulus 14% low and 20% (32 cases); index 7% high and 11% (18 cases); dielectric constant κ 4% high and 24% (8 cases, and 2 with no value); Tauc gap 22% low and 29% (27 cases). Over amorphous materials of all sorts, they were 1% high and 2% for 50 bond lengths, and 1% high and 13% for 53 coordination numbers. Between like materials the Tauc gap did no better than predicting no change. There were too few cases to judge dielectric constant κ. No formation energy or thermal conductivity was compared. The check didn't have the cap on the spectrum, or our DFT code's relaxation, spectra and levels, so the errors with those are untested.", "properties": {"density": {"bar": "met", "least_change_taken_as_resolved": "10%"}, "Young's modulus": {"bar": "missed, with an error in a change of 20%, against a bar of 13% and 44% for predicting no change", "least_change_taken_as_resolved": "22%"}, "refractive index": {"bar": "missed, with an error in a change of 11%, against a bar of 3.5% and 22% for predicting no change", "least_change_taken_as_resolved": "13%"}, "mean bond length": {"bar": "missed, with an error in a change of 2.7% among films, against a bar of 2% and 22% for predicting no change", "least_change_taken_as_resolved": "4%"}, "mean coordination number": {"bar": "missed, with an error in a change of 13% (15% among films), against a bar of 10% and 69% for predicting no change", "least_change_taken_as_resolved": "17%"}}, "failed": {"Tauc gap, between like materials": "an error in a change of 29%, against a bar of 9% and 24% for predicting no change"}}, "atoms_in_the_cell": {"As": 4, "Ge": 26, "Se": 25, "Te": 44}, "density_g_per_cm3": 4.975, "youngs_modulus_gpa": null, "mean_coordination": 2.586, "mean_bond_length_angstrom": 2.552, "formation_energy_ev_per_atom": -0.044, "refractive_index": 3.419, "tauc_gap_ev": 0.924, "bulk_modulus_gpa": null, "shear_modulus_gpa": null, "hse06_gap_between_levels_at_gamma_ev": 0.57, "failures": ["It gave no response to a field. As VASP had left it, its gap in r²SCAN is under 0.25 eV, which is too narrow for a finite field."], "structure_from_the_learned_potential": {"cubic_cell_side_angstrom": 14.792, "positions_angstrom": {"As": [[3.549, 9.3, 1.696], [9.044, 5.89, 4.296], [13.854, 0.147, 9.735], [10.914, 13.659, 7.294]], "Ge": [[3.279, 0.312, 2.076], [12.263, 5.761, 5.466], [11.664, 8.928, 4.087], [6.499, 1.58, 1.217], [9.856, 11.946, 10.54], [5.143, 6.831, 9.792], [0.33, 8.126, 0.107], [7.994, 3.421, 13.926], [5.888, 2.394, 10.645], [6.226, 9.872, 11.374], [5.701, 4.888, 7.54], [8.982, 10.14, 13.542], [14.194, 8.107, 11.498], [3.394, 12.017, 4.334], [12.455, 14.644, 2.508], [14.781, 3.381, 6.027], [4.781, 7.093, 4.805], [13.126, 0.72, 13.687], [2.28, 4.553, 4.183], [3.822, 14.488, 10.354], [12.541, 3.971, 9.326], [11.381, 0.223, 9.302], [2.659, 12.739, 8.07], [8.067, 8.175, 4.044], [3.061, 7.631, 12.419], [1.883, 9.033, 3.536]], "Se": [[5.151, 14.486, 0.768], [9.848, 9.4, 0.796], [7.174, 6.382, 8.672], [1.169, 11.229, 4.03], [9.565, 5.003, 14.761], [6.11, 0.044, 10.898], [3.347, 12.174, 10.297], [2.289, 3.122, 6.229], [3.532, 14.392, 4.374], [9.889, 14.305, 11.035], [13.81, 5.044, 7.551], [6.305, 8.69, 5.575], [12.306, 13.766, 0.315], [3.613, 5.698, 8.367], [11.305, 2.025, 12.807], [3.197, 0.263, 8.109], [5.648, 4.901, 5.17], [4.981, 6.021, 11.999], [8.423, 1.187, 14.665], [7.06, 1.86, 3.488], [10.906, 10.736, 12.281], [4.796, 11.129, 2.6], [14.556, 4.416, 3.952], [4.488, 9.096, 9.907], [9.924, 6.041, 6.481]], "Te": [[2.4, 7.599, 5.683], [14.553, 2.636, 10.361], [4.288, 11.29, 6.665], [7.697, 8.085, 12.531], [11.91, 4.273, 13.884], [7.507, 8.32, 1.469], [9.554, 9.976, 5.104], [8.369, 14.197, 7.606], [5.722, 3.857, 0.313], [1.241, 13.834, 1.07], [1.262, 6.446, 10.711], [0.684, 9.683, 8.626], [13.313, 8.282, 5.936], [11.393, 11.405, 8.507], [11.339, 2.184, 2.496], [0.084, 14.735, 3.487], [13.435, 1.122, 6.153], [3.587, 3.26, 11.626], [7.478, 11.308, 9.634], [6.112, 2.424, 8.022], [11.159, 5.922, 10.394], [0.188, 2.155, 0.126], [0.484, 4.278, 12.998], [0.722, 10.339, 11.518], [7.281, 13.124, 5.338], [14.552, 7.828, 2.612], [12.783, 10.68, 2.52], [11.196, 12.718, 3.741], [2.962, 2.885, 2.014], [11.09, 6.703, 2.783], [12.886, 7.653, 13.694], [10.491, 2.567, 8.577], [0.128, 12.219, 7.767], [13.834, 13.667, 11.983], [8.555, 14.52, 3.366], [12.652, 8.032, 9.402], [5.118, 11.192, 13.358], [7.551, 12.33, 13.79], [2.049, 6.105, 14.618], [2.361, 0.801, 12.154], [1.034, 10.558, 14.496], [4.768, 6.97, 2.231], [8.04, 3.65, 11.36], [11.127, 2.349, 5.277]]}}, "structure_relaxed_by_dft": {"cubic_cell_side_angstrom": 14.832, "positions_angstrom": {"As": [[3.524, 9.338, 1.785], [9.038, 5.924, 4.383], [13.965, 0.074, 9.701], [11.053, 13.567, 7.278]], "Ge": [[3.283, 0.449, 2.018], [12.283, 5.842, 5.552], [11.719, 8.983, 4.155], [6.515, 1.662, 1.192], [9.891, 11.94, 10.588], [5.16, 6.837, 9.867], [0.344, 8.211, 0.192], [8.17, 3.436, 13.954], [5.997, 2.376, 10.68], [6.224, 9.944, 11.42], [5.74, 4.912, 7.582], [9.007, 10.154, 13.64], [14.152, 8.125, 11.581], [3.388, 12.094, 4.309], [12.312, 14.603, 2.431], [0.014, 3.379, 6.033], [4.784, 7.154, 4.891], [13.033, 0.592, 13.597], [2.176, 4.679, 4.11], [3.851, 14.528, 10.362], [12.634, 3.899, 9.307], [11.477, 0.146, 9.275], [2.599, 12.811, 8.086], [8.082, 8.212, 4.105], [3.079, 7.663, 12.455], [1.867, 9.113, 3.635]], "Se": [[5.077, 14.696, 0.595], [9.903, 9.354, 0.82], [7.189, 6.443, 8.72], [1.153, 11.345, 4.019], [9.854, 4.919, 14.802], [6.161, 0.003, 10.856], [3.342, 12.21, 10.302], [2.332, 3.247, 6.154], [3.518, 14.474, 4.276], [10.007, 14.312, 11.042], [13.908, 5.057, 7.591], [6.301, 8.771, 5.617], [12.184, 13.736, 0.223], [3.646, 5.668, 8.441], [11.329, 2.016, 12.683], [3.134, 0.311, 8.164], [5.638, 4.949, 5.212], [4.988, 6.018, 12.076], [8.441, 1.184, 14.691], [6.989, 1.841, 3.489], [10.929, 10.794, 12.381], [4.825, 11.166, 2.637], [14.492, 4.388, 3.964], [4.457, 9.101, 10.002], [9.916, 5.981, 6.586]], "Te": [[2.422, 7.693, 5.785], [14.687, 2.558, 10.334], [4.241, 11.383, 6.669], [7.731, 8.155, 12.542], [12.173, 4.197, 13.813], [7.569, 8.293, 1.506], [9.588, 10.011, 5.169], [8.507, 14.164, 7.528], [5.964, 4.037, 0.35], [1.132, 14.232, 0.842], [1.184, 6.418, 10.796], [0.737, 9.718, 8.674], [13.373, 8.361, 6.005], [11.373, 11.306, 8.53], [11.309, 2.142, 2.501], [14.783, 14.809, 3.359], [13.54, 1.084, 6.137], [3.762, 3.234, 11.78], [7.475, 11.427, 9.706], [6.241, 2.452, 8.064], [11.228, 5.766, 10.534], [14.684, 2.205, 0.094], [0.609, 4.333, 12.856], [0.795, 10.281, 11.559], [7.298, 13.099, 5.305], [14.646, 7.808, 2.677], [12.82, 10.724, 2.561], [11.032, 12.672, 3.648], [3.053, 2.994, 2.028], [11.073, 6.728, 2.885], [12.923, 7.639, 13.836], [10.592, 2.482, 8.523], [0.038, 12.247, 7.924], [13.942, 13.623, 11.956], [8.466, 14.541, 3.296], [12.512, 7.976, 9.566], [5.113, 11.244, 13.398], [7.566, 12.328, 13.88], [2.006, 6.119, 14.665], [2.421, 0.787, 12.184], [0.968, 10.653, 14.585], [4.74, 7.039, 2.305], [8.149, 3.679, 11.386], [11.168, 2.232, 5.288]]}}, "structure_as_vasp_had_left_it": {"cubic_cell_side_angstrom": 14.844, "positions_angstrom": {"As": [[3.54, 9.344, 1.791], [9.046, 5.927, 4.379], [13.981, 0.055, 9.709], [11.072, 13.568, 7.278]], "Ge": [[3.284, 0.39, 2.022], [12.296, 5.832, 5.541], [11.732, 8.992, 4.154], [6.517, 1.652, 1.202], [9.894, 11.967, 10.603], [5.164, 6.859, 9.865], [0.357, 8.246, 0.176], [8.136, 3.446, 13.959], [5.972, 2.388, 10.692], [6.233, 9.967, 11.433], [5.748, 4.913, 7.588], [9.015, 10.166, 13.654], [14.138, 8.133, 11.562], [3.412, 12.086, 4.34], [12.327, 14.622, 2.423], [0.026, 3.381, 6.035], [4.799, 7.147, 4.889], [13.055, 0.665, 13.616], [2.189, 4.672, 4.097], [3.825, 14.546, 10.383], [12.675, 3.876, 9.311], [11.493, 0.144, 9.277], [2.609, 12.811, 8.097], [8.093, 8.22, 4.106], [3.045, 7.669, 12.441], [1.884, 9.107, 3.644]], "Se": [[5.106, 14.668, 0.62], [9.914, 9.362, 0.824], [7.199, 6.448, 8.724], [1.173, 11.33, 4.072], [9.783, 4.979, 14.8], [6.139, 0.014, 10.871], [3.327, 12.222, 10.328], [2.347, 3.252, 6.155], [3.538, 14.467, 4.294], [10.013, 14.342, 11.046], [13.925, 5.058, 7.595], [6.309, 8.774, 5.621], [12.18, 13.798, 0.203], [3.65, 5.686, 8.436], [11.34, 2.088, 12.701], [3.104, 0.312, 8.182], [5.658, 4.943, 5.214], [4.968, 6.026, 12.07], [8.457, 1.204, 14.716], [7.001, 1.852, 3.497], [10.937, 10.822, 12.397], [4.845, 11.161, 2.658], [14.512, 4.385, 3.959], [4.467, 9.127, 10.006], [9.926, 5.973, 6.583]], "Te": [[2.431, 7.669, 5.787], [14.732, 2.532, 10.337], [4.28, 11.386, 6.702], [7.736, 8.165, 12.549], [12.13, 4.26, 13.887], [7.577, 8.293, 1.505], [9.598, 10.028, 5.168], [8.523, 14.167, 7.529], [5.904, 4.002, 0.328], [1.163, 14.121, 0.862], [1.161, 6.451, 10.756], [0.78, 9.71, 8.685], [13.365, 8.36, 6.02], [11.378, 11.309, 8.547], [11.347, 2.161, 2.511], [14.811, 14.787, 3.338], [13.576, 1.08, 6.141], [3.721, 3.256, 11.772], [7.481, 11.451, 9.712], [6.228, 2.448, 8.075], [11.265, 5.717, 10.578], [14.771, 2.234, 0.082], [0.547, 4.313, 12.874], [0.738, 10.314, 11.534], [7.314, 13.107, 5.297], [14.663, 7.826, 2.665], [12.849, 10.739, 2.572], [11.042, 12.689, 3.641], [3.046, 2.944, 2.027], [11.086, 6.729, 2.88], [12.931, 7.697, 13.847], [10.611, 2.483, 8.526], [0.054, 12.231, 7.905], [13.927, 13.666, 11.993], [8.49, 14.568, 3.299], [12.433, 7.975, 9.591], [5.123, 11.27, 13.416], [7.585, 12.35, 13.886], [1.975, 6.107, 14.652], [2.413, 0.792, 12.222], [1.045, 10.684, 14.592], [4.751, 7.029, 2.299], [8.136, 3.679, 11.388], [11.196, 2.231, 5.304]]}}, "notes_on_the_results": {"why_null": "Values of youngs_modulus_gpa, bulk_modulus_gpa and shear_modulus_gpa that aren't known to be sound are left out."}, "run_times": ["melt and quench on a learned NEP in LAMMPS, and an anneal on PET-MAD-S 1.6, 6 runs (99 to 101 atoms): 901 to 1,135 s each on 4 vCPUs (AMD EPYC).", "r²SCAN+rVV10 relaxation in our DFT code, 6 runs (99 to 101 atoms): 279 to 475 s each on 8 vCPUs (Intel Xeon).", "r²SCAN optical spectrum and HSE06 levels in our DFT code, 6 runs (99 to 101 atoms): 132 to 213 s each on 16 vCPUs (AMD EPYC, Intel Xeon)."]}